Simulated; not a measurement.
{"formula": "NaN3", "space_group": "R-3m", "property": "effective masses", "method": {"name": "r²SCAN without spin–orbit coupling or phonons, as the bare bands' conductivity masses, averaged over each edge's carriers at 300 K", "program": "The DFT code and BoltzTraP2 26.3.1", "known_error": "We have no test on bands as narrow as its holes', whose masses depend strongly on the functional, and whose real carriers often hop as small polarons, while in our tests the electrons' masses of 12 semiconductors were 8% off HSE06's."}, "notes": ["A carrier's mass is the harmonic mean over directions.", "The distance to the next band is the least at one k-point, among the states within 0.1 eV of the edge.", "Coordinates of k are in the reciprocal axes of the conventional cell.", "The remaining notes are on the crystal's structure and ground state.", "r²SCAN makes azides too stable beside N₂. So an azide can seem stable though the real one would release energy by giving off N₂.", "The gap in r²SCAN is typically 20 to 30% too narrow, by our tests."], "structure": {"cell": {"a": 3.61, "c": 15.251}, "sites": [["Na", "3a", 0, 0, 0], ["N", "3b", 0, 0, 0.5], ["N", "6c", 0, 0, 0.4231]], "relaxed_in": "r²SCAN", "starting_structure": "a measured one from the Crystallography Open Database"}, "values": {"electron_mass_mₑ": 1.6, "electron_masses_by_direction_mₑ": {"in the ab plane": 1.8, "along c": 1.2}, "electron_density_of_states_mass_mₑ": 3.3, "effective_density_of_conduction_states_at_300_K_per_cm3": 1.5e+20, "conduction_bottom_at": "zone-boundary point k = (0.5, 0, 0.5)", "distance_to_the_next_conduction_band_eV": 1.44, "hole_mass_mₑ": 3.5, "hole_masses_by_direction_mₑ": {"in the ab plane": 3.4, "along c": 3.6}, "hole_density_of_states_mass_mₑ": 5.8, "effective_density_of_valence_states_at_300_K_per_cm3": 3.5e+20, "valence_top_at": "zone-boundary point k = (0, 0, 1.5)", "distance_to_the_next_valence_band_eV": 0.0}, "ground_state": {"method": "r²SCAN", "program": "dft", "energy_above_hull_meV_per_atom": 0, "magnetic_order": "none"}, "notes_on_the_results": {"notes": ["Two bands meet at the valence top."]}, "run_times": {"this_property": ["r²SCAN single point with band energies, 5 runs (4 atoms, 196 k-points): from 4 s (bands at 25 k-points) to 8 s (bands at 320 k-points) on 4 vCPUs (AMD EPYC), summing to 32 s.", "BoltzTraP2, band interpolation and Boltzmann transport (4 atoms, 3 bands, 398 irreducible k-points): 12 s on 4 vCPUs (Intel Xeon).", "Together these used 2.9 vCPU-minutes."]}}